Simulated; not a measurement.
{"formula": "PtSO4", "space_group": "P4_2/m", "property": "band gap", "method": {"name": "HSE06, without phonons or spin–orbit coupling, but for the values that name the coupling", "program": "dft", "known_error": "We have no test on such crystals, and in our tests on nine compounds of Pd, Pt or Ir without moments, none an oxide, fluoride or chloride, HSE06 missed the measured gap by 0.3 eV on average, either way."}, "notes": ["If this gap lies between the filled and the empty d levels of Pt, excitations within that shell can absorb light far below it.", "HSE06's band edges were sought on its k-mesh, at points where the ground state's bands lie at or near their edges, and where its own levels pointed to a narrower gap. So a place that symmetry doesn't fix is usually taken from those bands, and is only rough.", "The change that spin–orbit coupling makes to the gap is from HSE06 made self-consistent with it.", "Coordinates of k are in the reciprocal axes of the conventional cell."], "values": {"band_gap_eV": 4.11, "gap_type": "indirect", "valence_top_at": "M", "conduction_bottom_at": "Z", "least_direct_gap_eV": 4.39, "least_direct_gap_at": "near k = (0.47, 0.1, 0)", "band_gap_with_spin_orbit_eV": 3.98, "least_direct_gap_with_spin_orbit_eV": 4.2}, "structure": {"cell": {"a": 4.321, "c": 8.829}, "sites": [["Pt", "2c", 0, 0.5, 0], ["S", "2e", 0, 0, 0.25], ["O", "8k", 0.1874, 0.2173, 0.1571]], "relaxed_in": "r²SCAN", "starting_structure": "a calculated one from the Open Quantum Materials Database"}, "ground_state": {"method": "r²SCAN", "program": "dft", "energy_above_hull_meV_per_atom": 0, "band_gap_eV": 2.64, "band_gap_with_spin_orbit_eV": 2.48, "magnetic_order": "none"}, "notes_on_the_results": {"notes": ["The remaining notes are on the crystal's structure and ground state.", "An estimate puts this formula's other structure higher. It rests on a stored DFT result in the DFT code's r²SCAN+rVV10, shifted by a fit to the scale of the DFT code's r²SCAN. Only the shift depends on a structure that a learned potential relaxed."]}, "run_times": {"this_property": ["HSE06 single point with band energies, 2 runs (12 atoms): 13 s (32 k-points, bands at 2 k-points) and 14 s (64 k-points, bands at 1 k-point) on 16 vCPUs (AMD EPYC).", "HSE06+SOC single point with band energies (12 atoms, 32 k-points, bands at 2 k-points): 77 s on 16 vCPUs (AMD EPYC).", "Together these used 28 vCPU-minutes."]}}